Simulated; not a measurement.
{"formula": "Ti4InSb", "space_group": "C2/m", "property": "Mössbauer parameters", "of": {"nucleus": "121Sb"}, "method": {"name": "r²SCAN", "program": "dft", "known_error": "In our tests its isomer shifts missed 16 measured ones by 0.5 mm/s on average, and its quadrupole couplings missed 83 measured ones of various elements, three of them Sb's, by 10% in the median."}, "notes": ["The parameters are for atoms at rest. Velocities are for the γ ray of 37.13 keV. The coupling is eQVzz, for the ground level's tabulated quadrupole moment Q of −543 mb (Stone, IAEA, INDC(NDS)-0833, 2021).", "The hyperfine field rests on the calculated magnetic order, leaves out its orbital and dipolar parts, and isn't given as a value. At Sb in Pd₂MnSb it was 15% too large (Phys. Rev. C 13, OSTI 7362589).", "The isomer shift is against InSb, from the density at the nucleus by a straight line that is fitted to the measured shifts of 16 sites. In our tests that line put InSb itself at +0.47 mm/s, and not at zero. How well it ranks similar crystals hasn't been tested.", "Spin–orbit coupling is left out, which can move the gradients at and beside In and Sb. In our tests it moved some heavy elements' by next to nothing, and Bi's in Bi₂Se₃ by over half.", "The gradients are those of the magnetic state, whose order, uneven filling of the orbitals or slight distortion can give a site a gradient or an asymmetry that the structure's symmetry forbids.", "Where the asymmetry is near 1, the signs and Vzz's axis say little."], "caution": "The crystal's structure or ground state is in some doubt; see the notes after the results.", "values": {"sites": {"Sb": {"isomer_shift_mm_per_s": 1.98, "quadrupole_coupling_mm_per_s": 3.15, "Vzz_1e21_V_per_m2": 7.18, "asymmetry": 0.98, "contact_hyperfine_field_T": null}}}, "structure": {"cell": {"a": 9.786, "b": 3.629, "c": 6.589, "beta": 109.74}, "sites": [["Ti", "4i", 0.3289, 0, 0.1659], ["Ti", "4i", 0.3284, 0, 0.663], ["In", "2a", 0, 0, 0], ["Sb", "2c", 0, 0, 0.5]], "relaxed_in": "r²SCAN", "starting_structure": "a calculated one from the Alexandria database"}, "ground_state": {"method": "r²SCAN", "program": "dft", "energy_above_hull_meV_per_atom": 61, "magnetic_order": "antiferromagnetic"}, "notes_on_the_results": {"notes": ["At Sb the asymmetry is so near 1 that the quadrupole coupling and Vzz have no sign.", "At Sb the calculation gives a contact hyperfine field of zero.", "By Löwdin's projections, Sb's valence shell holds 1.52 s and 3.77 p electrons, of which the p orbital along the axis of Vzz holds 1.30 electrons, and the two across it 1.23 each on average. These counts move charge from anions to cations, so they compare only between sites with like neighbours, and to about 0.03 electron. In our tests an imbalance of under 0.2 electron followed the gradient poorly. In a few test crystals an s electron was worth about −19 mm/s of shift, and a p electron +1.", "The remaining notes are on the crystal's structure and ground state.", "DFT often gives a metal weak moments that the real one lacks, so this one's may not be real.", "In its magnetic order, a distortion strains the crystal by up to 0.7%, which is averaged out in the structure that is given."]}, "run_times": {"this_property": ["r²SCAN single point with electric field gradients, 2 runs (12 atoms, spin-polarised): 83 s (480 k-points) and 2.9 min (960 k-points) on 16 vCPUs (AMD EPYC).", "r²SCAN single point (12 atoms, 432 k-points, spin-polarised): 2.0 min on 16 vCPUs (AMD EPYC).", "Together these used 1.7 vCPU-hours."]}}